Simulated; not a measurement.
{"formula": "Na6Au7Cd16", "space_group": "Fm-3m", "property": "Mössbauer parameters", "of": {"nucleus": "197Au"}, "method": {"name": "r²SCAN", "program": "dft", "known_error": "Those of linear gold(I) were 11 to 38% too small, and those of square-planar gold(III) up to 1.9 mm/s off, most of all where the measured one is near zero."}, "notes": ["Spin–orbit coupling is left out, which can move the gradients at and beside Au. In our tests it moved some heavy elements' by next to nothing, and Bi's in Bi₂Se₃ by over half.", "The line was fitted to shifts from −1.47 to +2.45 mm/s, so one outside that range may be further off."], "caution": "Some of these results are doubtful; see the notes after them.", "structure": {"cell": {"a": 13.64}, "sites": [["Na", "24e", 0.2891, 0, 0], ["Au", "4a", 0, 0, 0], ["Au", "24d", 0, 0.25, 0.25], ["Cd", "32f", 0.1191, 0.1191, 0.1191], ["Cd", "32f", 0.3364, 0.3364, 0.3364]], "relaxed_in": "r²SCAN", "starting_structure": "a measured one from the Crystallography Open Database"}, "values": {"sites": {"Au1": {"isomer_shift_mm_per_s": null, "quadrupole_splitting_mm_per_s": 0}, "Au2": {"isomer_shift_mm_per_s": null, "quadrupole_splitting_mm_per_s": -0.77, "Vzz_1e21_V_per_m2": -7.23, "asymmetry": 0.07, "Vzz_axis": "along ⟨100⟩"}}}, "ground_state": {"method": "r²SCAN", "program": "dft", "energy_above_hull_meV_per_atom": 0, "magnetic_order": "none"}, "notes_on_the_results": {"notes": ["The parameters are for atoms at rest. Velocities are for the γ ray of 77.3 keV. The splitting has the sign of eQVzz, for the ground level's tabulated quadrupole moment Q of +547 mb (Stone, IAEA, INDC(NDS)-0833, 2021). A site's number counts its element's sites in the structure's order.", "At Au1 the isomer shift comes out as +2.59 mm/s.", "At Au2 the isomer shift comes out as +3.15 mm/s.", "At Au2, a coarser mesh of k-points changes the quadrupole splitting by 0.12 mm/s.", "By Löwdin's projections in the DFT code, Au1's d orbitals hold 9.80 electrons; Au2's d orbitals hold 9.82 electrons, and dxy + dx²−y² − (dxz + dyz)/2 − dz² is +0.02, with z along the axis of Vzz. These counts move charge from anions to cations, so they compare only between sites with like neighbours, and to about 0.03 electron. A positive imbalance makes Vzz more positive, but uneven p orbitals, which aren't counted, often outweigh it.", "The isomer shift is against a source in Pt, from the density at the nucleus by a straight line that is fitted to the measured shifts of 12 sites. It misses those by nearly a fifth of their range, so the shift isn't given as a value."]}, "run_times": {"this_property": ["r²SCAN single point with electric field gradients (29 atoms, 6×6×6 k-mesh): 5.5 min on 4 vCPUs (Intel Xeon).", "r²SCAN single point with electric field gradients on a coarser k-mesh as a check (29 atoms, 5×5×5 k-mesh): 63 s on 4 vCPUs (Intel Xeon).", "r²SCAN single point (29 atoms, 5×5×5 k-mesh): 22 s on 16 vCPUs (Intel Xeon).", "Together these used 32 vCPU-minutes."]}}